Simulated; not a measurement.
{"formula": "Y5ScN6", "space_group": "C2/m", "property": "point defect", "of": {"defect": "interstitial N"}, "method": {"name": "r²SCAN supercell at one k-point, searched from several starting structures in PBEsol, relaxed in VASP, given its energies by single points in our DFT code, corrected for its size, and set against HSE06's band edges", "program": "VASP 6.6.1 for the supercells' structures, with our DFT code for their energies, our DFT code for the band edges and the permittivity, and pydefect 0.10.1 for the correction", "known_error": "This sort of defect wasn't checked systematically, but donors' levels deeper than 0.1 eV were 0.4 eV from measured ones on average, and anion vacancies' 0.6 eV; formation energies were 0.5 eV off for Schottky and Frenkel pairs, nearly all in halides, and a like calculation of neutral oxygen vacancies was 0.8 eV off. All those tests but the oxygen vacancies' had VASP's energies for the supercells, and not our DFT code's. The cells weren't relaxed again in our DFT code, which would usually change the energies only slightly."}, "notes": ["Charges from +3 to −3 were calculated, in a supercell of 60 atoms whose images lie 9.7 Å apart. There, at one mean-value k-point, away from Γ, VASP relaxed 24 defect structures with PBEsol, and then, with r²SCAN, the best at each charge that the defect held. A relaxation stops, often at its first step in the second functional, once it is predicted to gain under 4 meV more in the first or 8 meV in the second, and that gain is counted. One that runs out of steps may have up to 50 meV left. The size correction (after Kumagai and Oba) uses a static permittivity of 94 to 135 by axis.", "N₂ is taken as no richer than at 1000 K and 1 bar, and all else is at 0 K."], "caution": "Some of these results are doubtful; see the notes after them.", "values": {"host_band_gap_eV": 1.07, "stable_charges": [3, 2, 1, 0, -1], "further_charges_may_be_stable": true, "transition_levels": [{"charges": "+3/+2", "above_valence_band_eV": 0.19, "below_conduction_band_eV": 0.88}, {"charges": "+2/+1", "above_valence_band_eV": 0.22, "below_conduction_band_eV": 0.85}, {"charges": "+1/0", "above_valence_band_eV": null, "below_conduction_band_eV": null}, {"charges": "0/-1", "above_valence_band_eV": null, "below_conduction_band_eV": null}], "formation_energy_with_fermi_level_at_valence_band_top_eV": {"+3": 1.82, "+2": 2.01, "+1": 2.23, "0": null, "-1": 3.4}, "formation_energy_with_fermi_level_in_mid_gap_eV": 2.76, "growth_for_these_energies": {"favours_the_defect": "most", "chemical_potentials_from_elements_at_0_K_eV": {"N": -1.03}, "in_equilibrium_with": ["the phases into which the crystal would decompose, in its place", "N₂ gas at 1000 K and 1 bar"]}, "opposite_growth": {"chemical_potentials_from_elements_at_0_K_eV": {"N": -3.92}, "in_equilibrium_with": ["the phases into which the crystal would decompose, in its place", "elemental Y", "solid YN from the Materials Project"], "adds_to_formation_energy_eV": 2.89}, "unpaired_electrons": {"+3": 0, "+2": 1, "+1": 2, "0": 1, "-1": 0}}, "structure": {"cell": {"a": 5.923, "b": 10.26, "c": 5.92, "beta": 109.47}, "sites": [["Y", "2a", 0, 0, 0], ["Y", "4g", 0, 0.335, 0], ["Y", "4h", 0, 0.1669, 0.5], ["Sc", "2d", 0, 0.5, 0.5], ["N", "4i", 0.2568, 0, 0.7452], ["N", "8j", 0.2443, 0.3375, 0.7455]], "relaxed_in": "r²SCAN", "starting_structure": "a calculated one from the Alexandria database"}, "ground_state": {"method": "r²SCAN", "program": "our DFT code", "energy_above_hull_meV_per_atom": 35, "magnetic_order": "none"}, "notes_on_the_results": {"notes": ["Aligned by the mean electrostatic potential, HSE06's valence-band top lies 0.47 eV below r²SCAN's, and its conduction-band bottom 0.05 eV above r²SCAN's, whose gap is 0.55 eV with the supercell's settings. Unless it is said below, a deep level stays put while those edges move, so its depth changes by that edge's shift.", "The formation energies and levels are from single points in our DFT code with r²SCAN, at the same k-point, on the structures that VASP relaxed: the perfect cell's and the defect's at charges of +3, +2, +1, 0, −1 and −3. The elements' energies are our DFT code's too, as the chemical potentials are. The structures, the spins, the orbitals that decide which states count and the relaxation that follows a capture are VASP's. So are r²SCAN's own gap and band edges above.", "At a charge of −1, it has 1 N at 1.32 Å. At a charge of 0, with one unpaired electron and 47% of the atoms' spin on two N, it has 1 N at 1.29 Å. At a charge of +1, with two unpaired electrons and 52% of the atoms' spin on two N, it has 1 N at 1.24 Å. At a charge of +2, with one unpaired electron and 52% of the atoms' spin on two N, it has 1 N at 1.20 Å. At a charge of +3, it has 1 N at 1.18 Å.", "These energies put the crystal 35 meV per atom above its competing phases of other formulas, so it is taken as level with them, which narrows the chemical potentials' range or fixes them. From its element at 0 K, whatever else that would form, it costs 1.03 eV less.", "At a charge of 0 the defect can capture a hole from the valence-band top, which frees 0.58 eV. Its luminescence isn't settled, since its level (+1/0) turns on whether one of its orbitals moves with a band edge, which is in doubt, so these numbers are only for information. The atoms then move, and give 0.40 eV to phonons, so the emission peaks at 0.17 eV. Of that relaxation, 0.16 eV is the correction for the cell's size, mostly for the ions' polarisation beyond it. The motion and its forces are only those within the cell. By the forces that set off that motion, the phonons' mean energy is 84 meV, and so the Huang–Rhys factor is 4.8. That makes the band 0.43 eV wide at half its height in the cold, and 0.45 eV at 300 K. The two states' parabolas cross 0.02 eV up, which is the classical barrier to capture without light. Any error in HSE06's gap passes into these energies.", "That near the valence-band top, and at so high a charge, (+3/+2) and (+2/+1) may not lie in the gap at all, given the error of the correction for the cell's size. The search stops at a charge of +3, though the defect has more electrons to lose. So a level may be missing, and the formation energy too high where the Fermi level is low.", "These numbers aren't settled, and are only for information. With the Fermi level at the valence-band top, the formation energy came out at 2.81 eV at a charge of 0. Counted from the valence-band top, the runs put the level (+1/0) at 0.58 eV and the level (0/−1) at 0.59 eV.", "With the Fermi level at the valence-band top, the formation energy is 9.53 eV at a charge of −3. By these runs that charge is never stable, and in a larger cell the defect may not keep it.", "The energy at a charge of 0 and the levels beside it aren't settled, since they turn on whether one of its orbitals shifts with a band edge from r²SCAN to HSE06. The level (+3/+2) lies inside r²SCAN's own valence band, and would leave the gap if it moved with that edge to HSE06's. The level (+2/+1) lies inside r²SCAN's own valence band, and would leave the gap if it moved with that edge to HSE06's. The charge +2 is stable by only 0.01 eV, which is within this method's error, so it may not be stable at all. Each charge's spin was chosen at a k-point that splits degenerate levels, and in PBEsol unless another came close there, so a higher one may be the true one. Only its likeliest places were calculated, so a lower one may have been missed. Only the nearest neighbours are listed, so longer bonds may be left out.", "The remaining notes are on the crystal's structure and ground state.", "At its size, the gap in r²SCAN is typically 20 to 40% too narrow, by our tests, and can be under half the real one."]}, "run_times": {"this_property": ["Our DFT code, r²SCAN single point, 8 runs: from 7 s (12 atoms, 4×4×4 k-mesh) to 69 s (61 atoms, 1 k-point, spin-polarised) on 4 vCPUs, summing to 5.3 min.", "Our DFT code, HSE06 single point with band energies (12 atoms, 100 k-points, bands at 5 k-points): 63 s on 16 vCPUs (AMD EPYC).", "Our DFT code, r²SCAN single point with band energies (12 atoms, 5×5×5 k-mesh, bands at 4 k-points): 13 s on 4 vCPUs (AMD EPYC).", "Our DFT code, r²SCAN DFPT Γ-point phonons, permittivity and Born charges with their ground state (12 atoms, 135 k-points, 525-point k-mesh for the density and further k-points of its own for the field's response): 1.7 min on 16 vCPUs (AMD EPYC).", "pydefect, finite-size charge corrections, 31 runs: 2 to 4 s each on 4 vCPUs (Intel Xeon), summing to 71 s.", "Its runs, timed or not, include those on the perfect crystal, and any on an element, but not those behind its hull of competing phases."]}}